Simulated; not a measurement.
{"formula": "Nb4BBi2", "space_group": "I4/m", "property": "relaxed structure and formation energy", "method": {"name": "r²SCAN", "program": "dft", "known_error": "On compounds other than oxides and halides in our tests, it missed measured formation enthalpies by 0.06 eV per atom and volumes by 1.6% on average. Its competing phases and elements may have used any of our builds. Put on one zero, their energies agreed within 0.13 meV per atom in nine of ten, but about one magnetic run in fifty ended in another state."}, "notes": ["A learned potential took the relaxation's first steps, and DFT finished it. No distortion of lower symmetry was looked for, except any that an order of spins or orbitals brings, so the crystal may be unstable against one.", "The values with spin–orbit coupling rest on a further run, with no atom moved. All the others leave it out. In our tests on four compounds of Pb, formation energies lay 0.12 eV per atom below measured enthalpies on average without the coupling, and 0.03 below with it.", "The hull is built from a list of measured and predicted phases of these elements, in the same method. Most of those were relaxed by a learned potential and then loosely by DFT, which in a few left the potential's cell as it was.", "In our tests the cohesive energies of 22 transition metals missed by 0.4 eV per atom on average, and a compound carries its elements' errors in proportion.", "Without spin–orbit coupling, which lowers free atoms of Tl, Pb, Bi and Po, the cohesive energy is too high.", "The states at the Fermi level are averaged over about 0.1 eV.", "A label such as Nb1 counts that element's sites, in the structure's order.", "Our list of phases has no other structure of this formula, so none was compared."], "structure": {"cell": {"a": 10.593, "c": 4.777}, "sites": [["Nb", "8h", 0.0772, 0.1827, 0], ["Nb", "8h", 0.3136, 0.4211, 0], ["B", "4e", 0, 0, 0.2749], ["Bi", "8h", 0.1385, 0.6378, 0]], "relaxed_in": "r²SCAN", "before_relaxation": {"source": "a guess, made by putting other elements into another crystal's structure, and relaxing or resizing it with learned potentials", "space_group": "I4/m", "cell": {"a": 10.618, "c": 4.765}, "sites": [["Nb", "8h", 0.0749, 0.1813, 0], ["Nb", "8h", 0.3111, 0.4207, 0], ["B", "4e", 0, 0, 0.2972], ["Bi", "8h", 0.1387, 0.6376, 0]]}}, "values": {"formation_energy_eV_per_atom": -0.285, "energy_above_hull_meV_per_atom": 10, "cohesive_energy_eV_per_atom": 5.5, "band_gap_eV": 0.0, "states_at_fermi_level_per_eV_per_atom": 0.31, "unenhanced_sommerfeld_coefficient_mJ_per_K2_per_mol_of_atoms": 0.73, "density_g_per_cm3": 9.92, "volume_Å3_per_atom": 19.15, "magnetic_order": "none", "formation_energy_with_spin_orbit_eV_per_atom": -0.263, "band_gap_with_spin_orbit_eV": 0.0, "states_at_fermi_level_with_spin_orbit_per_eV_per_atom": 0.33, "dimensions_of_bonding": 3, "is_polar": false, "nearest_neighbours_Å": {"B–B": 2.15, "Nb–B": 2.4, "Nb–Bi": 2.95}, "neighbours": {"Nb1": "2 B at 2.48 Å (64° apart), 7 Nb (6 at 2.87 to 2.97 and 1 at 3.56 Å) and 4 Bi (1 at 2.97, 1 at 3.06 and 2 at 3.12 Å)", "Nb2": "2 B at 2.40 Å (53° apart), 7 Nb (6 at 2.87 to 3.03 and 1 at 3.56 Å) and 4 Bi (1 at 2.95, 1 at 3.04 and 2 at 3.09 Å)", "B": "1 B at 2.15 Å and 8 Nb (4 at 2.40 and 4 at 2.48 Å)", "Bi": "8 Nb at 2.95 to 3.12 Å"}, "shortest_distances_of_other_pairs_Å": {"Bi–Bi": 3.78}, "lowest_mixture_of_other_formulas": [{"formula": "Nb3Bi2", "space_group": "I4/mmm", "share_of_atoms": 0.595, "formation_energy_eV_per_atom": -0.067, "structure_is_from": "our own calculations"}, {"formula": "Nb3B2", "space_group": "P4/mbm", "share_of_atoms": 0.357, "formation_energy_eV_per_atom": -0.713, "structure_is_from": "the Materials Project"}, {"formula": "Bi", "share_of_atoms": 0.048}], "energy_above_that_mixture_meV_per_atom": 10}, "notes_on_the_results": {"notes": ["The formation energy is relative to bcc Nb, α-rhombohedral B and rhombohedral Bi.", "No lower state came from starting with parallel spins."]}, "run_times": {"relaxation_and_ground_state": ["The learned potential PET-MAD, first guess at the structure, which DFT may not use (14 atoms): 13 s on 4 vCPUs (AMD EPYC).", "r²SCAN single point, 2 runs (14 atoms): 12 s (160 k-points, light settings) and 15 s (45 k-points, spin-polarised) on 4 vCPUs (AMD EPYC).", "r²SCAN single point, 3 runs (14 atoms): from 7 s (160 k-points, spin-polarised, light settings) to 9 s (375 k-points) on 16 vCPUs (AMD EPYC), summing to 24 s.", "r²SCAN relaxation (14 atoms, 160 k-points, 6 steps): 12 s on 16 vCPUs (AMD EPYC).", "r²SCAN single point with band energies (14 atoms, 160 k-points, bands at 166 k-points): 20 s on 16 vCPUs (AMD EPYC).", "r²SCAN single point with density of states (14 atoms, 81 k-points, 648-point k-mesh for the density of states): 9 s on 16 vCPUs (AMD EPYC).", "r²SCAN+SOC single point with density of states (14 atoms, 81 k-points, 648-point k-mesh for the density of states): 28 s on 16 vCPUs (AMD EPYC).", "Together these used 27 vCPU-minutes."]}}